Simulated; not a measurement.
{"formula": "ScCu4Zn", "space_group": "F-43m", "property": "Bader charges", "method": {"name": "r²SCAN, with Bader's analysis of the density", "program": "our DFT code", "known_error": "In our tests on over 100 crystals, our DFT code's and VASP's mean charges of an element differed by 0.01 e in the median, and by about 0.3 e at most, in perchlorates, where our DFT code's match a calculation with all the electrons."}, "notes": ["A Bader charge is not an oxidation state: in a salt it's usually smaller, and in an alloy it also counts how the atoms share the space.", "Our own script averages the atoms' charges, and gives any maximum of the density on a bond between two like atoms of a non-metal or metalloid to those atoms.", "Electrons between the atoms, as in an electride, count as an atom's unless the density has a maximum there."], "structure": {"cell": {"a": 6.869}, "sites": [["Sc", "4a", 0, 0, 0], ["Cu", "16e", 0.6244, 0.6244, 0.6244], ["Zn", "4c", 0.25, 0.25, 0.25]], "relaxed_in": "r²SCAN", "starting_structure": "a calculated one from the Alexandria database"}, "values": {"mean_charges_e": {"Sc": 1.6, "Cu": -0.39, "Zn": -0.04}, "mean_basin_volumes_Å3": {"Sc": 10.8, "Cu": 13.7, "Zn": 15.3}}, "ground_state": {"method": "r²SCAN", "program": "our DFT code", "energy_above_hull_meV_per_atom": 0, "magnetic_order": "none"}, "run_times": {"this_property": ["Our DFT code, r²SCAN single point with Bader charges (6 atoms, 10×10×10 k-mesh): 13 s on 4 vCPUs (AMD EPYC)."]}}